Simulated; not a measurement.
{"formula": "Sc2Pt4SnSi", "space_group": "Amm2", "property": "relaxed structure and formation energy", "method": {"name": "r²SCAN", "program": "our DFT code", "known_error": "On alloys and other crystals with few anions or none in our tests, it missed measured formation enthalpies by 0.05 eV per atom and volumes by 1.5% on average. Its competing phases and elements may have used any of our builds. Put on one zero, their energies agreed within 0.13 meV per atom in nine of ten, but about one magnetic run in fifty ended in another state."}, "notes": ["A learned potential took the relaxation's first steps, and DFT finished it. No distortion of lower symmetry was looked for, except any that an order of spins or orbitals brings, so the crystal may be unstable against one.", "The values with spin–orbit coupling rest on a further run, with no atom moved. All the others leave it out. In our tests on six compounds, our DFT code and VASP differed by 0.01 eV per atom on average in the coupling's effect on the formation energy.", "The hull is built from a list of measured and predicted phases of these elements, in the same method. Most of those were relaxed by a learned potential and then loosely by DFT, which in a few left the potential's cell as it was.", "In our tests the cohesive energies of 22 transition metals missed by 0.4 eV per atom on average, and a compound carries its elements' errors in proportion.", "The states at the Fermi level are averaged over about 0.1 eV.", "A label such as Sc1 counts that element's sites, in the structure's order.", "The formation energy is relative to hcp Sc (ferromagnetic in r²SCAN, unlike the real metal; the moments lower that metal by about 40 meV per Sc atom), fcc Pt, grey Sn and diamond Si.", "Our list of phases has no other structure of this formula, so none was compared.", "r²SCAN puts grey tin, the reference for Sn, about 0.1 eV per atom too far below white tin, the metal (against the real difference in Mehl et al., arXiv:2010.07168). So a metal's formation energy can be about 0.1 eV too high for each Sn atom, as our fit to measured intermetallics also finds, with a wide scatter. That changes its energy above the hull only where elemental Sn is a competing phase."], "values": {"formation_energy_eV_per_atom": -1.034, "energy_above_hull_meV_per_atom": 90, "cohesive_energy_eV_per_atom": 5.87, "band_gap_eV": 0.0, "states_at_fermi_level_per_eV_per_atom": 0.26, "unenhanced_sommerfeld_coefficient_mJ_per_K2_per_mol_of_atoms": 0.6, "density_g_per_cm3": 12.22, "volume_Å3_per_atom": 17.27, "magnetic_order": "none", "formation_energy_with_spin_orbit_eV_per_atom": -1.005, "band_gap_with_spin_orbit_eV": 0.0, "states_at_fermi_level_with_spin_orbit_per_eV_per_atom": 0.26, "dimensions_of_bonding": 3, "is_polar": true, "nearest_neighbours_Å": {"Pt–Si": 2.49, "Pt–Sn": 2.63, "Sc–Pt": 2.87}, "neighbours": {"Sc1": "8 Pt (4 at 2.93 and 4 at 3.06 Å), 3 Sn (1 at 2.93 and 2 at 3.00 Å) and 4 Sc (2 at 3.59 and 2 at 3.68 Å)", "Sc2": "8 Pt at 2.87 Å, 3 Si (1 at 2.94 and 2 at 3.00 Å) and 4 Sc (2 at 3.59 and 2 at 3.68 Å)", "Pt1": "1 Si at 2.49 Å, 2 Sn at 2.69 Å, 4 Pt (1 at 2.82, 1 at 3.15 and 2 at 3.23 Å) and 4 Sc (2 at 2.87 and 2 at 2.93 Å)", "Pt2": "2 Si at 2.53 Å, 1 Sn at 2.63 Å, 4 Pt (1 at 2.72, 1 at 2.82 and 2 at 3.23 Å) and 4 Sc (2 at 2.87 and 2 at 3.06 Å)", "Sn": "6 Pt (2 at 2.63 and 4 at 2.69 Å) and 3 Sc (1 at 2.93 and 2 at 3.00 Å)", "Si": "6 Pt (2 at 2.49 and 4 at 2.53 Å) and 3 Sc (1 at 2.94 and 2 at 3.00 Å)"}, "shortest_distances_of_other_pairs_Å": {"Sn–Sn": 3.59, "Si–Si": 3.59}, "lowest_mixture_of_other_formulas": [{"formula": "Sc4Pt7Si2", "space_group": "Pbam", "share_of_atoms": 0.609, "formation_energy_eV_per_atom": -1.259, "structure_is_from": "the Materials Project"}, {"formula": "PtSn", "space_group": "P6_3/mmc", "share_of_atoms": 0.188, "formation_energy_eV_per_atom": -0.607, "structure_is_from": "the Materials Project"}, {"formula": "Sc2Pt3Si2", "space_group": "Pbam", "share_of_atoms": 0.109, "formation_energy_eV_per_atom": -1.274, "structure_is_from": "the Materials Project"}, {"formula": "ScPtSn", "space_group": "F-43m", "share_of_atoms": 0.094, "formation_energy_eV_per_atom": -1.107, "structure_is_from": "OQMD"}], "energy_above_that_mixture_meV_per_atom": 90}, "structure": {"cell": {"a": 7.214, "b": 3.59, "c": 10.671}, "sites": [["Sc", "2a", 0, 0, 0], ["Sc", "2b", 0.5, 0, 0.069], ["Pt", "4c", 0.2185, 0, 0.6583], ["Pt", "4c", 0.3113, 0, 0.4019], ["Sn", "2a", 0, 0, 0.2744], ["Si", "2b", 0.5, 0, 0.7938]], "relaxed_in": "r²SCAN", "before_relaxation": {"source": "a calculated one from the Open Quantum Materials Database", "space_group": "Amm2", "cell": {"a": 7.279, "b": 3.611, "c": 10.706}, "sites": [["Sc", "2a", 0, 0, 0], ["Sc", "2b", 0.5, 0, 0.0724], ["Pt", "4c", 0.2204, 0, 0.6595], ["Pt", "4c", 0.3108, 0, 0.4041], ["Sn", "2a", 0, 0, 0.2747], ["Si", "2b", 0.5, 0, 0.7973]]}}, "notes_on_the_results": {"notes": ["The ScPtSn in the mixture lies 28 meV per atom below a measured form, which is in space group P-62c (COD 7222598).", "No lower state came from starting with parallel spins.", "Its electrons could fill whole bands, but these overlap the next by at least 1.77 eV."]}, "run_times": {"relaxation_and_ground_state": ["The learned potential PET-MAD, first guess at the structure, which DFT may not use (8 atoms): 16 s on 4 vCPUs (AMD EPYC).", "Our DFT code, r²SCAN single point, 5 runs (8 atoms): from 15 s (240 k-points, light settings) to 25 s (240 k-points, spin-polarised, light settings) on 4 vCPUs, summing to 1.7 min.", "Our DFT code, r²SCAN relaxation, 2 runs (8 atoms, 6 steps): 13 s (288 k-points) and 23 s (750 k-points) on 16 vCPUs (AMD EPYC).", "Our DFT code, r²SCAN single point with band energies (8 atoms, 324 k-points, bands at 275 k-points): 13 s on 16 vCPUs (AMD EPYC).", "Our DFT code, r²SCAN single point with density of states (8 atoms, 144 k-points, 1,152-point k-mesh for the density of states): 23 s on 4 vCPUs (AMD EPYC).", "Our DFT code, r²SCAN+SOC single point with density of states (8 atoms, 144 k-points, 1,152-point k-mesh for the density of states): 31 s on 16 vCPUs (AMD EPYC).", "Together these used 31 vCPU-minutes."]}}